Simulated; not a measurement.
{"film": "amorphous InGaZnO₄", "defect": "one added H", "method": "Plane-wave PAW DFT in VASP 6.6.1, with the potentials In_d, Ga_d_GW, Zn, O and H, at 450 eV, in a periodic amorphous cell of about 72 metal atoms, made self-consistent at the one k-point (¼, ¼, ¼). Each run begins with a rough one in PBEsol, which in a charged cell gives a BRMIX warning, as it starts from neutral atoms. Every run is a single point at a structure that r²SCAN relaxed in our DFT code, in a cell that a learned potential had quenched. A defect's structure is a minimum from a search about one site. It needn't be the lowest there, nor its charge the stable one. The cell has one defect for about 100 O, and a uniform background cancels any charge. Its O are matched to the perfect film's by the least movement, which also names any vacant site, and a distance from the defect is from the nearest of that site and its H. r²SCAN and LAK are meta-GGAs, and HSE06 is a screened hybrid. A quadrupole coupling, as NMR sees it, is C_Q = eQV_zz/h, where V_zz is the largest principal value in size of the electric field gradient at the nucleus, with the atoms at rest and no spin. η is that tensor's asymmetry, from 0 to 1, and near 1 the sign of C_Q means little. Q is 2.85783 for ²H, −25.58 for ¹⁷O, 772 for ¹¹⁵In, 107 for ⁷¹Ga and 122 for ⁶⁷Zn, in mb (Pyykkö, Mol. Phys. 116, 1328, 2018), the last good to 8%. The cores are frozen, so their polarisation is left out. The atoms described are any H, any hydroxyl's O, the nearest metal to any H on metal and, where electrons are trapped, the nearby metal or pair of metals whose spheres gain most s electrons in r²SCAN. Beside an H, those must also match the metals that hold the electrons in our DFT code. If that leaves no O or no metal, the most changed one is added, which is that within 4 Å whose 1s level the defect moves most, up or down. In, Ga and Zn count as bonded to O within 2.65, 2.35 and 2.5 Å, and to H within 2.45, 2.2 and 2.25, and H to O within 1.3.", "film's_making": "The film is modelled by 8 cubic, periodic and stoichiometric cells of 168 atoms, with no surface and no hydrogen of their own. A learned potential cooled each from a melt, at 10 K/ps from 1,900 to 700 K, at no pressure. r²SCAN relaxed the cells to zero pressure, though a cube keeps a shear stress of about 1 GPa, and aged them: it put a vacancy (neutral, and +2) or a proton at each O, or a hydride beside each metal atom, relaxed, undid that and relaxed again, and kept any form that was over 0.04 eV lower with no O–O or metal–metal bond. A wider search can still find lower ones. A sputtered or ALD film isn't made so, and its structure may differ.", "known_errors": "Against PySCF's r²SCAN with all electrons in 11 small molecules, the gradients at In, Ga and Zn were on average 10 to 12% too small with the usual potentials, and 2 to 4% with semicore ones, which free the next s and p shells. With either they were about 4% too small at O, and 3% too large at H. In four cells of amorphous InGaZnO₄, semicore potentials raised In's by 10%, Ga's by 9% and Zn's by 4%. No value here is corrected for that. In five defects' cells with the usual potentials, a cutoff of 600 eV or four k-points moved an element's in r²SCAN by under 1% on average. No larger cell was tried, and no second code has repeated a film.", "lab_check": "Against seven measured couplings of Zn, Ga and O in crystalline oxides and hydroxides, r²SCAN's median miss was 20%, which misses our bar of 15%, LAK's 20% and HSE06's 18%. r²SCAN's were 20 to 26% too small at three Ga, 43% at the one Zn, and up to 17% too large at three O. With semicore potentials, which we tried afterwards, its median miss was 18%. We found none at In or H, or in a film.", "series": "Quadrupole couplings: added H atoms in amorphous InGaZnO₄", "cell": {"name": "cell 5, site 92", "atoms_with_no_defect": "In24 Ga24 Zn24 O96", "side_Å": 12.84, "film's_density_g/cm³": 5.84}, "charge": "−1", "hydrogen_is": "H on metal", "atoms_within_4_Å_of_the_defect_or_described_below,_by_their_numbers_in_this_cell,_xyz_in_Å": "H 168: 0.00 0.00 0.00; In 23: -0.98 0.46 1.35; Ga 28: 1.13 -0.53 -1.41; O 76: 1.39 -1.88 -0.19; O 109: -0.37 -0.22 -2.44; O 161: -2.05 1.57 -0.23; O 148: 2.15 0.96 -1.50; O 92: 0.46 -0.77 2.65; O 147: 1.50 2.14 1.01; Ga 32: 1.63 -1.73 1.61; O 93: -1.25 -2.97 -1.07; In 13: 1.54 2.89 -1.03; In 3: -1.29 1.53 -2.88; O 106: -0.71 1.77 3.01; O 153: -2.34 -0.42 2.66; O 118: 3.16 -0.65 1.56; Ga 42: -2.41 -2.68 0.29; Ga 47: 2.99 1.22 1.66; O 112: -3.44 -1.16 0.23; O 162: 1.69 -1.88 -2.68; O 111: -0.21 3.10 -2.14; In 2: -0.73 -2.13 -3.14; Ga 46: -2.09 3.39 -0.09; In 18: -3.86 0.62 -0.83", "about_this_form": ["This form came from a search for H on metal, which usually isn't the lowest at this charge: in r²SCAN a hydroxyl beside a metal–metal bond is often lower."], "nuclei": [{"nucleus": "²H of atom 168", "is": "an H on metal", "neighbours_(and_how_many_O_each_metal_has)": "In at 1.73 Å (4 O), Ga at 1.89 Å (4 O); nearest O at 2.35 and 2.48 Å", "C_Q_MHz": {"r²SCAN": 0.093, "LAK": 0.096, "HSE06": 0.095}, "η": {"r²SCAN": 0.04, "LAK": 0.05, "HSE06": 0.03}}, {"nucleus": "¹⁷O of atom 76", "is": "the most changed O within 4 Å", "neighbours_(and_how_many_O_each_metal_has)": "Ga at 1.82 Å (4 O), Ga at 1.84 Å (4 O), Ga at 2.01 Å (5 O)", "from_the_defect_Å": 2.35, "in_the_perfect_film": "Ga at 1.83 Å (4 O), Ga at 1.89 Å (4 O), In at 2.16 Å (6 O)", "moved_from_there_Å": 1.42, "in_the_perfect_film_in_r²SCAN": {"C_Q_MHz": 5.73, "η": 0.04}, "C_Q_MHz": {"r²SCAN": 5.03, "LAK": 4.68, "HSE06": 5.21}, "η": {"r²SCAN": 0.63, "LAK": 0.66, "HSE06": 0.63}}, {"nucleus": "¹¹⁵In of atom 23", "is": "the nearest metal to an H on metal", "neighbours": "O at 2.08, 2.14, 2.21 and 2.30 Å; H at 1.73 Å; nearest metal Zn at 3.23 Å", "from_the_defect_Å": 1.73, "in_the_perfect_film": "O at 2.11, 2.15, 2.16, 2.17, 2.27 and 2.56 Å; nearest metal Ga at 3.10 Å", "moved_from_there_Å": 0.22, "in_the_perfect_film_in_r²SCAN": {"C_Q_MHz": 141, "η": 0.68}, "C_Q_MHz": {"r²SCAN": -420, "LAK": -415, "HSE06": -441}, "η": {"r²SCAN": 0.23, "LAK": 0.23, "HSE06": 0.23}}], "other_atoms_within_4_Å": {"columns": "the atom (and its neighbours), its distance from the defect in Å, C_Q in MHz in the perfect film in r²SCAN, the same here in r²SCAN, LAK and HSE06, and η here in r²SCAN", "rows": ["Ga 28 (4 O and 1 H, was 4 O) 1.88 11.6 20.3 20.5 21.4 0.64", "O 109 (In2Ga) 2.48 5.39 5.62 5.13 5.90 0.35", "O 161 (In2Ga) 2.60 4.39 3.75 3.54 3.93 0.30", "O 148 (In2Ga) 2.79 5.18 5.28 4.84 5.54 0.51", "O 92 (In3Ga) 2.80 -2.23 -2.79 -2.62 -2.92 0.51", "O 147 (In2Ga, was In3Ga) 2.80 -2.15 4.59 4.25 4.83 0.45", "Ga 32 (4 O) 2.87 -15.1 18.9 18.8 19.3 0.22", "O 93 (InGa2) 3.39 5.58 5.58 5.24 5.77 0.69", "In 13 (5 O, was 6 O) 3.43 -268 235 233 245 0.88", "In 3 (4 O) 3.51 226 255 253 268 0.72", "O 106 (In3Zn) 3.56 1.90 2.16 2.02 2.22 0.23", "O 153 (In3Zn) 3.56 3.22 3.08 2.94 3.23 0.60", "O 118 (Ga2Zn) 3.58 5.76 5.75 5.38 5.92 0.66", "Ga 42 (4 O) 3.61 17.3 -16.1 16.2 17.0 0.99", "Ga 47 (4 O) 3.63 -13.4 16.0 16.1 16.6 0.47", "O 112 (In2Ga) 3.64 4.25 4.28 3.97 4.48 0.96", "O 162 (InGa2Zn, was Ga2Zn) 3.69 3.40 1.42 1.33 1.46 0.47", "O 111 (In2Ga) 3.77 6.13 6.26 5.92 6.46 0.25", "In 2 (6 O, was 5 O) 3.86 -177 -190 -190 -199 0.33", "Ga 46 (4 O) 3.99 -9.0 9.5 9.3 9.7 0.79", "In 18 (6 O) 4.00 -231 -169 -168 -179 0.55"]}, "run_times": ["r²SCAN ground state, with core levels and field gradients, in VASP, 2 runs (168 to 169 atoms): 502 to 1,028 s each on 16 vCPUs (AMD EPYC, Intel Xeon).", "LAK ground state, with core levels and field gradients, in VASP (169 atoms): 789 s on 16 vCPUs (AMD EPYC).", "HSE06 ground state, with core levels and field gradients, in VASP (169 atoms): 3,056 s on 16 vCPUs (AMD EPYC)."]}